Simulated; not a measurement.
{"formula": "Rb2NaRhH6", "space_group": "P-3m1", "property": "electric field gradients and quadrupole couplings", "method": {"name": "r²SCAN", "program": "dft", "known_error": "In our tests on 74 crystals, 83 quadrupole couplings of various elements lay typically 10% from the measured ones, and within 25% four times in five, though small ones can be far off."}, "notes": ["The gradients are for atoms at rest. Vzz is the tensor's principal value of largest size. A coupling is the size of eQVzz/h, for the isotope's tabulated quadrupole moment Q (Stone, IAEA, INDC(NDS)-0833, 2021).", "Our tests had no ²H.", "The remaining notes are on the crystal's structure and ground state.", "The gap in r²SCAN is typically 20 to 30% too narrow, by our tests."], "values": {"sites": {"Rb": {"Vzz_1e21_V_per_m2": 6.78, "asymmetry": 0.0, "isotope": "87Rb", "quadrupole_coupling_size_MHz": 21.9, "highest_NQR_line_MHz": 10.9}, "Na": {"Vzz_1e21_V_per_m2": -3.52, "asymmetry": 0.0, "Vzz_axis": "along c", "isotope": "23Na", "quadrupole_coupling_size_MHz": 8.84, "highest_NQR_line_MHz": 4.42}, "Rh": {"Vzz_1e21_V_per_m2": 2.51, "asymmetry": 0.0}, "H": {"Vzz_1e21_V_per_m2": 0.97, "asymmetry": 0.14, "isotope": "2H", "quadrupole_coupling_size_MHz": 0.067, "highest_NQR_line_MHz": 0.053}}}, "structure": {"cell": {"a": 6.067, "c": 5.594}, "sites": [["Rb", "2d", "1/3", "2/3", 0.3229], ["Na", "1a", 0, 0, 0], ["Rh", "1b", 0, 0, 0.5], ["H", "6i", 0.1309, 0.8691, 0.6708]], "relaxed_in": "r²SCAN", "starting_structure": "a calculated one from the Alexandria database"}, "ground_state": {"method": "r²SCAN", "program": "dft", "energy_above_hull_meV_per_atom": 0, "magnetic_order": "none"}, "run_times": {"this_property": ["r²SCAN single point with electric field gradients (10 atoms, 252 k-points): 11 s on 4 vCPUs (Intel Xeon)."]}}